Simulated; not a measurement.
{"formula": "Rb2CuRhCl6", "space_group": "Fm-3m", "property": "elastic stiffness", "method": {"name": "r²SCAN, from the stresses under strains of about 1% with the atoms relaxed, at 0 K", "program": "dft", "known_error": "In our tests of r²SCAN on semiconductors and insulators without moments, the bulk modulus was typically 6% from the measured one (167 crystals), and the shear modulus 4%, mostly too high (57)."}, "notes": ["The constants are the independent ones, in Voigt's notation.", "The first three moduli are a polycrystal's, as Hill's means of Reuss's and Voigt's bounds, and they give the sound speeds and the Debye temperature. The hydrostatic bulk modulus is a single crystal's, in the limit of zero pressure. The minimum conductivity is Cahill's estimate of what vibrations alone would carry in the same solid fully disordered, at high temperature, and isn't the crystal's.", "An elastically stable crystal can still have unstable vibrations.", "The remaining notes are on the crystal's structure and ground state.", "r²SCAN binds monovalent Cu in halides too weakly against divalent Cu and the metal, by 0.3 to 0.5 eV for each Cu atom in our tests against measurement. So it makes the real CuCl, CuBr and CuI unstable, and halides with less Cu too stable.", "r²SCAN puts Cu's and Ag's filled d levels too high, so such a compound's gap is typically 1 to 2 eV too narrow, and can close."], "structure": {"cell": {"a": 9.756}, "sites": [["Rb", "8c", 0.25, 0.25, 0.25], ["Cu", "4a", 0, 0, 0], ["Rh", "4b", 0.5, 0.5, 0.5], ["Cl", "24e", 0.2544, 0, 0]], "relaxed_in": "r²SCAN", "starting_structure": "a calculated one from the Alexandria database"}, "values": {"bulk_modulus_GPa": 44.2, "shear_modulus_GPa": 15.9, "young_modulus_GPa": 42.7, "poisson_ratio": 0.34, "elastically_stable": true, "elastic_constants_GPa": {"C11": 56.7, "C12": 38.0, "C44": 22.7}, "density_g_per_cm3": 3.93, "hydrostatic_bulk_modulus_GPa": 44.2, "bulk_modulus_bounds_GPa": [44.2, 44.2], "shear_modulus_bounds_GPa": [14.5, 17.4], "universal_anisotropy_index": 0.99, "bulk_over_shear_modulus": 2.78, "young_moduli_along_x_y_z_GPa": [26.2, 26.2, 26.2], "linear_compressibilities_along_x_y_z_per_TPa": [7.54, 7.54, 7.54], "longitudinal_sound_speed_km_per_s": 4.08, "transverse_sound_speed_km_per_s": 2.01, "mean_sound_speed_km_per_s": 2.26, "debye_temperature_K": 236, "minimum_lattice_thermal_conductivity_W_per_m_K": 0.55}, "ground_state": {"method": "r²SCAN", "program": "dft", "energy_above_hull_meV_per_atom": 16, "magnetic_order": "none"}, "run_times": {"this_property": ["r²SCAN relaxation in a fixed cell for the elastic constants, 2 runs (10 atoms, 6×6×6 k-mesh, 4 steps): 20 to 56 s each on 16 vCPUs (Intel Xeon).", "r²SCAN relaxation in a fixed cell for the elastic constants (10 atoms, 6×6×6 k-mesh, 2 steps): 8 s on 4 vCPUs (Intel Xeon).", "Together these used 21 vCPU-minutes."]}}